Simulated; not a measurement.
{"formula": "LuY3O6", "space_group": "C2", "property": "point defect", "of": {"defect": "Zr on Y's site", "site": ["Y", "4c", 0.2174, 0.5319, 0.4671]}, "method": {"name": "DD-RSH-CAM supercell at one k-point, with the atoms held where r²SCAN left them after a search in PBEsol, and corrected for its size", "program": "VASP 6.6.1, with our DFT code for the band gap and the permittivities, and pydefect 0.10.1 for the correction", "known_error": "Seventeen donors' levels were 0.19 eV from measured ones on average, but the six deeper than 0.1 eV were 0.4 off and the worst 1.7."}, "notes": ["VASP then ran DD-RSH-CAM on four of the defect's structures and on the perfect cell, with the atoms held. Those are the states that were stable in r²SCAN or might become so, with any other spin that lay lowest in PBEsol but that neither of the two could hold, and the hybrid hasn't tested any other charge. The valence-band top is the perfect cell's highest level, moved by r²SCAN's step from its k-point to the true top, and the gap of 7.0 eV is DD-RSH-CAM's by our DFT code. DD-RSH-CAM's share of exact exchange falls from 100% at short range to 26% at long range, which is the inverse of the crystal's electronic permittivity, and is half way between at 0.3 Å.", "Where Zr has a partly filled d or f shell, its levels are less sure, since its structures and spins come from semilocal functionals, and a hybrid too can misplace such a shell.", "Each charge's spin was chosen at a k-point that splits degenerate levels, and in PBEsol unless another came close there, so a higher one may be the true one. Only the nearest neighbours are listed, so longer bonds may be left out.", "The remaining notes are on the crystal's structure and ground state.", "The gap in r²SCAN is typically 20 to 30% too narrow, by our tests."], "caution": "Some of these results are doubtful; see the notes after them.", "values": {"host_band_gap_eV": 7.02, "stable_charges": [1, 0, -1], "transition_levels": [{"charges": "+1/0", "above_valence_band_eV": 6.2, "below_conduction_band_eV": 0.82}, {"charges": "0/-1", "above_valence_band_eV": 6.29, "below_conduction_band_eV": 0.74}]}, "structure": {"cell": {"a": 14.913, "b": 10.548, "c": 10.543, "beta": 134.99}, "sites": [["Lu", "2a", 0, 0, 0], ["Lu", "2a", 0, 0.498, 0], ["Lu", "4c", 0.249, 0.2819, 0.2166], ["Y", "2b", 0, 0.0636, 0.5], ["Y", "2b", 0, 0.5656, 0.5], ["Y", "4c", 0.0009, 0.2808, 0.2478], ["Y", "4c", 0.0005, 0.7827, 0.7504], ["Y", "4c", 0.2174, 0.5319, 0.4671], ["Y", "4c", 0.2187, 0.0319, 0.969], ["Y", "4c", 0.249, 0.7819, 0.2809], ["O", "4c", 0.0959, 0.6501, 0.2038], ["O", "4c", 0.0981, 0.4119, 0.4879], ["O", "4c", 0.0995, 0.1517, 0.995], ["O", "4c", 0.1017, 0.9104, 0.7087], ["O", "4c", 0.128, 0.9249, 0.2778], ["O", "4c", 0.1285, 0.423, 0.9793], ["O", "4c", 0.1301, 0.1409, 0.4787], ["O", "4c", 0.1305, 0.6427, 0.7814], ["O", "4c", 0.1395, 0.8818, 0.0202], ["O", "4c", 0.1409, 0.1842, 0.7626], ["O", "4c", 0.1417, 0.3798, 0.2587], ["O", "4c", 0.1432, 0.6863, 0.5239]], "relaxed_in": "r²SCAN", "starting_structure": "a guess, made by putting other elements into another crystal's structure, and relaxing or resizing it with learned potentials"}, "ground_state": {"method": "r²SCAN", "program": "our DFT code", "energy_above_hull_meV_per_atom": 2, "magnetic_order": "none"}, "notes_on_the_results": {"notes": ["Charges from +1 to −1 were calculated, in a supercell of 80 atoms whose images lie 10.5 Å apart. There, at one mean-value k-point, away from Γ, VASP relaxed 13 defect structures with PBEsol, and then, with r²SCAN, the best at each charge that the defect held. A relaxation stops, often at its first step in the second functional, once it is predicted to gain under 4 meV more in the first or 8 meV in the second, and that gain is counted. One that runs out of steps may have up to 50 meV left. The size correction (after Kumagai and Oba) uses a static permittivity of 12.7 to 12.9 by axis. Of three sites it is on the one that is lowest at a charge of +1, by 0.02 and 0.06 eV in PBEsol. Its other charges were started only there, and on another site its levels may differ. Of the seven sites that Y has, only three were calculated.", "As the Fermi level rises through the gap, the defect's charge goes from +1 to 0, then −1. (+1/0) lies 6.20 eV above the valence-band top and 0.82 eV below the conduction-band bottom. (0/−1) lies 6.29 eV above the valence-band top and 0.74 eV below the conduction-band bottom.", "Counting from the valence-band top, the study from r²SCAN's energies, in HSE06's gap of 5.6 eV, has (+1/0) at 4.81 eV; (0/−1) unsettled at 5.48 eV. That puts (+1/0) 0.78 eV below HSE06's conduction-band bottom. That study's energy at a charge of 0 isn't plain r²SCAN's, whose self-interaction tends to spread a carrier. The trapped electron's energy is taken from its orbital, as calculated in the same structure without that carrier. Not all of that study's levels are settled.", "At a charge of +1, it has 6 O at 2.10 to 2.20 Å, where Y had 6 O at 2.23 to 2.33 Å. At a charge of 0, with one unpaired electron and 47% of the atoms' spin on one Zr, it has 6 O at 2.12 to 2.36 Å, where Y had 6 O at 2.23 to 2.33 Å. At a charge of −1, it has 5 O at 2.10 to 2.32 Å, where Y had 6 O at 2.23 to 2.33 Å (of which 1 O is now 2.71 Å away), and lies 0.4 Å off the site.", "With self-interaction taken out, the study in r²SCAN traps an electron 0.78 eV from the conduction-band bottom, at a charge of 0. Methods can differ by half an eV or more on such a carrier, even on one structure.", "The charge 0 is stable by only 0.04 eV, which is within this method's error, so it may not be stable at all. In the study in r²SCAN, the last electron at a charge of −1 is bound hardly more deeply, if at all, than one that traps itself in the perfect crystal, which gains perhaps 0.42 eV with its self-interaction avoided. So it may belong or pass to the host, and that charge may not be stable. In our tests on nine oxides of Zn, Cd or main-group metals, DD-RSH-CAM's gap was always wider than the measured one, by 0.7 eV on average. So this gap may be too wide, and levels may lie nearer one edge or both than is given."]}, "run_times": {"this_property": ["Our DFT code, r²SCAN DFPT permittivity and Born charges with their ground state (40 atoms, 24 k-points, further k-points of its own for the field's response): 58 s on 16 vCPUs (AMD EPYC).", "Our DFT code, RPA@r²SCAN dielectric matrix at one q-point with its ground state (40 atoms, 1 k-point, 2,447 empty bands, 100 eV screening cutoff): 45 s on 16 vCPUs (AMD EPYC).", "Our DFT code, DD-RSH-CAM single point (40 atoms, 2×2×2 k-mesh): 2.1 min on 16 vCPUs (AMD EPYC).", "Our DFT code, DD-RSH-CAM's screened stand-in single point with band energies (40 atoms, 2×2×2 k-mesh, bands at 2 k-points): 3.7 min on 16 vCPUs (AMD EPYC).", "Our DFT code, r²SCAN single point (40 atoms, 24 k-points): 16 s on 16 vCPUs (AMD EPYC).", "Our DFT code, HSE06 single point with band energies (40 atoms, 2×2×2 k-mesh, bands at 2 k-points): 5.1 min on 16 vCPUs (AMD EPYC).", "Our DFT code, r²SCAN single point with band energies (40 atoms, 32 k-points, bands at 4 k-points): 25 s on 16 vCPUs (AMD EPYC).", "Our DFT code, r²SCAN DFPT Γ-point phonons, permittivity and Born charges with their ground state (40 atoms, 24 k-points, further k-points of its own for the field's response): 5.0 min on 16 vCPUs (AMD EPYC).", "pydefect, finite-size charge corrections, 22 runs: 2 to 5 s each on 4 vCPUs, summing to 55 s.", "Its runs, timed or not, include those on the perfect crystal, and the semilocal search for the defect's structures."]}}